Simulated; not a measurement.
{"formula": "InGeTe3", "space_group": "P-31m", "property": "refractive index and optical absorption", "method": {"name": "r²SCAN with spin–orbit coupling, by independent particles, with the shift that would give HSE06's gap without the coupling, and without excitons, local fields or phonons", "program": "dft", "known_error": "In our tests it missed 15 measured gaps of compounds of Tl, Pb or Bi by 0.4 eV on average, mostly too low, and eight refractive indices were 4% too high."}, "notes": ["Each transition is smeared by 0.1 eV, which limits how well an onset is placed.", "Local fields would lower the index and the absorption most for light polarised perpendicular to its layers. In our tests on four layered semiconductors, that index less the one within the layers was 0.2 to 0.6 too high, so a large birefringence may be half the real one, and a small one many times too small or of the wrong sign.", "The onsets share the error of HSE06's gap. In our tests on 150 semiconductors to which it gave 1 to 4 eV, HSE06 missed the measured gap by 0.3 eV on average, and was up to about 1 eV too narrow in ionic ones.", "The remaining notes are on the crystal's structure and ground state.", "Without spin–orbit coupling, a narrow gap in r²SCAN+rVV10 of a compound of Sb, Te, Hg or Tl can be too wide as well as too narrow.", "With spin–orbit coupling a gap in r²SCAN+rVV10 is usually too narrow, so it needn't be nearer the real one than the gap without."], "structure": {"cell": {"a": 7.145, "c": 7.215}, "sites": [["In", "2c", "1/3", "2/3", 0], ["Ge", "2e", 0, 0, 0.1667], ["Te", "6k", 0.3468, 0, 0.2639]], "relaxed_in": "r²SCAN+rVV10", "starting_structure": "a calculated one, made by putting other elements into a structure from the Materials Project or the Crystallography Open Database and relaxing it with the learned potential PET-OMat"}, "values": {"refractive_index_at_long_wavelengths": 3.45, "electronic_permittivity": 11.9, "refractive_index_at_589_nm": 4.15, "refractive_index_at_589_nm_by_polarisation": {"across c": 4.51, "along c": 3.33}, "birefringence_at_long_wavelengths": 0.388, "birefringence_at_589_nm": 1.176, "abbe_number": null, "onset_of_direct_absorption_at_1_per_μm_eV": 1.39, "onset_above_band_gap_eV": 0.58, "onset_of_direct_absorption_at_10_per_μm_eV": 1.76, "direct_absorption_at_589_nm_per_μm": 26, "efficiency_of_an_ideal_solar_cell_0.5_μm_thick_by_direct_absorption_percent": 16.4}, "ground_state": {"method": "r²SCAN+rVV10", "program": "dft", "energy_above_hull_meV_per_atom": 0, "magnetic_order": "none"}, "notes_on_the_results": {"notes": ["Every transition is moved up by 0.31 eV, which without the coupling would make the least direct gap 1.30 eV, as in HSE06. The coupling narrows r²SCAN's least direct gap by 0.26 eV, to 0.73 eV, which the shift makes 1.04 eV. It narrows r²SCAN's band gap by 0.24 eV, and the same change turns the 1.05 eV in HSE06 into 0.82 eV.", "Direct absorption that is under 1 per μm, but can still matter in a thick piece, begins at the least direct gap of 1.04 eV.", "The polarisations' onsets lie close together: their spread, from where one reaches 1 per μm to where all do, is 0.07 eV.", "Up to 8 eV, the mean ε₂, smoothed, has peaks of 12 at 2.5 eV, 13 at 3.8 eV and 12 at 5.3 eV.", "Light of 589 nm lies above the direct gap, so the index there is the real part of a complex one, which we haven't tested and which can change fast with the wavelength. The mean index doesn't rise from 656 nm to 486, where it is 4.37 and 3.75, so it has no Abbe number.", "Sunlight (AM1.5G) offers 53.5 mA/cm² above the band gap of 0.82 eV, of which a film 500 nm thick on a mirror, with no reflection at its front, absorbs 34.3. With only the radiative loss of a perfect absorber with that gap, a film's efficiency would be 16.4%.", "Without the coupling, by the same functional and shift, absorption would reach 1 per μm at 1.56 eV, which is 0.51 eV above its band gap of 1.05 eV; at 589 nm the absorption would be 22 per μm and the index 4.25; a film's efficiency would be 20.1%."]}, "run_times": {"this_property": ["r²SCAN single point, 2 runs (10 atoms): 6 s (4×4×4 k-mesh) and 14 s (150 k-points) on 4 vCPUs (AMD EPYC).", "r²SCAN single point with band energies (10 atoms, 81 k-points, bands at 65 k-points): 11 s on 16 vCPUs (Intel Xeon).", "r²SCAN single point with band energies, 3 runs (10 atoms, 81 k-points): from 11 s (bands at 21 k-points) to 19 s (bands at 54 k-points) on 4 vCPUs (AMD EPYC), summing to 43 s.", "HSE06 single point with band energies (10 atoms, 4×4×4 k-mesh, bands at 6 k-points): 89 s on 16 vCPUs (AMD EPYC).", "r²SCAN+SOC single point with band energies (10 atoms, 4×4×4 k-mesh, with a search for the band edges): 2.6 min on 16 vCPUs (AMD EPYC).", "r²SCAN+SOC single point with independent-particle optics (10 atoms, 5×5×5 k-mesh, 10×10×10 k-mesh for the optics, 112 empty bands): 17 min on 16 vCPUs (AMD EPYC).", "r²SCAN single point with independent-particle optics (10 atoms, 5×5×5 k-mesh, 10×10×10 k-mesh for the optics, 56 empty bands): 42 s on 16 vCPUs (AMD EPYC).", "r²SCAN single point with independent-particle optics (10 atoms, 5×5×5 k-mesh, 56 empty bands): 7.8 min on 4 vCPUs (AMD EPYC).", "Together these used 6.5 vCPU-hours."]}}